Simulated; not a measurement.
{"material": "amorphous SiO₂/largely crystalline HfO₂ with an oxide layer of 75% Yb and 25% Mg", "family": "dipole layers between amorphous silica and largely crystalline hafnia", "design": {"dopant": "Mg", "codopant": "Yb", "share": 75}, "added_cations_1e14_per_cm2": {"Mg": 1.81, "Yb": 5.44}, "method": "Learned potentials made this structure. NEP89 quenched the two films, and PET-MAD relaxed them, and then, with every mass set to 25 u, melted the middle of the stack at 5000 K, held it at 3200 K for 4.5 ps, cooled it to 1400 K in 9 ps and then to 100 K, and relaxed it. r²SCAN in VASP at 420 eV (PAW, Γ point, dipole correction) then relaxed it for up to 12 steps, towards 0.12 eV/Å. Atoms tagged 0 stayed where the potentials put them, and those tagged 2 moved as one body. A threshold shift is the vacuum step of a blank, which is the same stack with a layer of HfO₂, less this stack's. The learned potential is poor for open 4f shells, so it melted Lu in place of Yb, and only the DFT relaxation tells the two apart. There Yb is trivalent, with its 4f electrons held in the core, so their levels are left out of the gap. Our DFT code has no PAW file of Eu, Gd or Yb with 4f in the core, so VASP calculated these cells. The undoped ones are our DFT code's.", "check_against_measurements": "This method missed its check: for six elements, differences between mean shifts were 0.32 V off, where 0.25 was allowed and predicting no change gives 0.44. That supports a large change's direction, and not its size. The other quantities are unchecked. No measured shift was compared for Yb.", "limits": "There is no silicon channel, gate metal or fixed charge, and the layer was put at the interface by hand. The potentials have no explicit long-range electrostatics. PET-MAD's energies favour large dipoles more than r²SCAN's do, so it probably exaggerates differences between layers. The slab's free faces can set its gap. The melt's height is fixed by an assumed volume for each oxide, which the added thickness mostly repeats.", "note": "This is one small glass. Its step scatters from glass to glass by 0.6 to 1.2 V, depending on the layer, so only the mean of many is a prediction. A state's shares are of its weight inside VASP's PAW spheres, and another division would give other shares.", "zero_of_the_shifts": "The blank only adds HfO₂ to HfO₂, which should shift nothing, yet its vacuum step lies 0.26 ± 0.05 V from that of the stack with no layer, for an unknown cause. So the zero of these shifts is unsure by about that much, and those from the blank were mostly more negative than the measured ones.", "threshold_shift_of_all_cells_V": {"mean": -0.277, "standard_error": 0.067, "cells": 126, "mean_from_the_stack_with_no_layer": -0.003}, "r2SCAN": {"vacuum_step_hafnia_less_silica_eV": -0.359, "slab_gap_eV": 3.767, "highest_filled_state_shares": {"O": 0.82, "Si": 0.0, "Hf": 0.05, "Yb": 0.13, "Mg": 0.0}, "lowest_empty_state_shares": {"O": 0.14, "Si": 0.0, "Hf": 0.85, "Yb": 0.01, "Mg": 0.0}, "threshold_shift_V": -0.993, "largest_force_left_eV_per_angstrom": 0.514, "dopants": {"Mg": {"effective_coordination_number": 5.39, "oxygen_bond_angstrom": 2.112, "share_of_its_oxygens_on_Si": 0.42, "share_of_its_oxygens_on_Hf": 0.83}, "Yb": {"effective_coordination_number": 4.99, "oxygen_bond_angstrom": 2.18, "share_of_its_oxygens_on_Si": 0.28, "share_of_its_oxygens_on_Hf": 0.79}}, "Si_O_Si_bridges": 43, "oxygens_on_one_Si": 10, "O_O_bonds": 0}, "structure_from_the_learned_potentials": {"cell_angstrom": [10.5, 10.5, 29.0], "elements": "O O O O Si O O Si O Si O Si O O O O O Si Si O O Si Si Si O Si O O O Si O O O Si Si O O O Si O Si O O Si O Si O O Si O O O O O Si O O O O O O Si O Si Si O O O Si O O Si O O Hf O O O O O Hf O Hf Hf O O O Hf Hf O Hf Hf O O Hf Hf O O O O O O O O O Hf O O Hf Hf O O O O O O O Hf O O O Hf Hf Hf O Hf Hf O O O Hf O O O Hf O O O Hf O Hf O Hf O Yb O O Mg Mg O Yb Yb O O Yb O O Yb O O Yb O O", "tags": "1110101011001110101010100111111101010000011100000000000110011100111100011122121222121121222221111111221212212122121121211121112222122112211121221111111111111111111", "positions_angstrom": [[2.634, 5.877, 11.691], [7.775, 8.326, 9.831], [9.763, 2.259, 12.214], [5.884, 2.443, 5.698], [0.734, 1.76, 11.751], [0.564, 1.267, 5.614], [5.944, 9.555, 14.538], [8.22, 1.629, 8.499], [8.825, 6.018, 9.551], [3.91, 5.353, 10.782], [4.979, 0.571, 7.464], [3.121, 4.092, 7.881], [6.601, 9.104, 12.053], [0.434, 9.294, 9.909], [0.79, 3.669, 15.508], [8.508, 2.124, 5.459], [9.194, 9.224, 11.903], [9.2, 8.319, 6.076], [1.448, 8.283, 9.167], [8.0, 7.351, 5.47], [5.526, 0.774, 10.109], [5.835, 0.018, 8.717], [7.895, 8.382, 11.445], [1.862, 1.843, 8.976], [3.276, 1.653, 5.83], [4.322, 7.928, 9.162], [8.373, 1.992, 10.034], [3.395, 4.83, 9.339], [10.407, 5.59, 11.673], [1.181, 6.511, 11.336], [8.172, 4.249, 11.408], [1.158, 6.79, 9.736], [7.012, 6.582, 7.747], [8.866, 5.652, 11.136], [3.934, 6.487, 6.368], [2.966, 8.66, 9.597], [9.583, 1.3, 7.695], [5.411, 6.386, 5.674], [4.66, 1.943, 6.648], [0.157, 7.94, 5.426], [6.974, 6.236, 6.146], [0.85, 0.153, 12.136], [3.143, 1.611, 10.003], [8.374, 2.638, 11.511], [1.915, 0.639, 7.884], [9.534, 1.0, 6.092], [1.792, 3.168, 8.013], [2.84, 7.321, 5.509], [8.152, 7.243, 8.707], [7.395, 0.229, 8.31], [2.162, 9.77, 5.623], [4.149, 7.168, 7.81], [7.429, 4.682, 5.827], [3.195, 5.057, 6.593], [1.643, 8.293, 6.006], [3.82, 9.95, 11.696], [4.666, 6.885, 10.435], [9.048, 9.944, 5.825], [7.467, 2.858, 7.74], [8.054, 6.829, 11.93], [4.647, 1.684, 12.414], [5.323, 8.211, 15.244], [4.41, 3.12, 7.738], [1.981, 0.748, 6.239], [4.181, 0.902, 11.066], [0.694, 1.916, 10.1], [5.498, 8.966, 8.963], [1.852, 2.468, 12.603], [7.337, 3.072, 6.132], [9.196, 7.953, 7.679], [1.437, 8.235, 7.603], [0.267, 9.305, 11.534], [7.163, 2.14, 12.415], [0.382, 9.006, 19.863], [2.153, 0.612, 23.146], [0.401, 7.011, 23.57], [1.583, 6.238, 18.586], [2.157, 9.859, 21.561], [0.339, 3.754, 19.869], [5.654, 9.866, 21.558], [9.152, 0.614, 23.144], [5.654, 7.339, 21.759], [8.927, 10.142, 19.417], [5.653, 0.616, 23.142], [4.139, 3.286, 19.872], [6.212, 9.622, 17.469], [5.653, 2.089, 21.752], [5.298, 0.408, 16.121], [7.404, 8.453, 22.042], [7.404, 4.571, 23.515], [5.653, 5.866, 23.146], [0.405, 3.199, 22.044], [3.905, 4.57, 23.518], [7.177, 3.402, 19.819], [5.662, 9.287, 19.362], [0.446, 2.226, 17.376], [1.67, 1.258, 18.683], [3.808, 5.79, 19.669], [5.954, 4.665, 17.361], [1.977, 3.685, 17.679], [0.403, 4.569, 23.515], [9.154, 7.334, 21.749], [9.548, 6.154, 17.994], [7.406, 7.013, 23.568], [7.491, 8.556, 19.918], [7.404, 3.203, 22.041], [2.153, 7.332, 21.755], [6.626, 4.397, 14.631], [3.902, 8.451, 22.045], [5.061, 5.426, 15.673], [7.404, 9.821, 23.516], [0.402, 9.818, 23.512], [4.323, 0.458, 19.253], [2.154, 2.082, 21.754], [5.893, 1.938, 17.395], [3.802, 8.6, 19.968], [3.901, 7.012, 23.574], [5.684, 5.243, 19.429], [9.155, 2.085, 21.754], [0.875, 7.675, 16.158], [7.567, 5.903, 19.5], [0.324, 7.793, 18.086], [3.903, 3.202, 22.043], [2.376, 10.197, 19.507], [4.106, 8.876, 16.072], [5.701, 1.941, 19.357], [2.153, 5.862, 23.147], [5.653, 4.617, 21.56], [3.903, 1.762, 23.57], [3.905, 9.82, 23.519], [2.301, 4.49, 19.431], [7.402, 1.763, 23.567], [9.151, 9.862, 21.558], [7.061, 0.538, 19.675], [9.026, 4.518, 19.198], [9.154, 4.612, 21.557], [0.403, 1.76, 23.573], [4.055, 3.886, 14.578], [5.531, 3.322, 13.28], [9.595, 1.127, 18.426], [9.153, 5.865, 23.141], [6.258, 1.688, 14.808], [0.404, 8.448, 22.041], [2.156, 4.611, 21.562], [4.703, 8.221, 12.265], [9.042, 3.485, 17.455], [3.471, 0.864, 15.584], [3.491, 7.247, 18.352], [6.402, 0.446, 13.157], [4.909, 4.531, 11.702], [1.423, 5.441, 16.443], [2.052, 9.636, 15.963], [5.55, 7.246, 18.63], [6.32, 7.153, 15.977], [2.249, 2.467, 14.661], [0.891, 0.957, 15.907], [4.706, 7.175, 14.101], [7.237, 3.173, 16.312], [9.118, 8.873, 17.84], [3.453, 6.039, 16.578], [7.568, 7.38, 17.864], [2.167, 8.972, 17.946], [1.059, 7.968, 12.089]]}, "structure_after_r2SCAN": {"cell_angstrom": [10.5, 10.5, 29.0], "elements": "O O O O Si O O Si O Si O Si O O O O O Si Si O O Si Si Si O Si O O O Si O O O Si Si O O O Si O Si O O Si O Si O O Si O O O O O Si O O O O O O Si O Si Si O O O Si O O Si O O Hf O O O O O Hf O Hf Hf O O O Hf Hf O Hf Hf O O Hf Hf O O O O O O O O O Hf O O Hf Hf O O O O O O O Hf O O O Hf Hf Hf O Hf Hf O O O Hf O O O Hf O O O Hf O Hf O Hf O Yb O O Mg Mg O Yb Yb O O Yb O O Yb O O Yb O O", "tags": "1110101011001110101010100111111101010000011100000000000110011100111100011122121222121121222221111111221212212122121121211121112222122112211121221111111111111111111", "positions_angstrom": [[2.578, 5.846, 11.647], [7.758, 8.335, 9.834], [9.644, 2.172, 12.189], [5.884, 2.443, 5.698], [0.638, 1.769, 11.725], [0.564, 1.267, 5.614], [5.095, 9.798, 14.211], [8.22, 1.629, 8.499], [8.824, 6.043, 9.573], [3.873, 5.415, 10.74], [4.979, 0.571, 7.464], [3.121, 4.092, 7.881], [6.626, 9.231, 12.097], [0.471, 9.371, 9.924], [0.172, 4.36, 14.951], [8.508, 2.124, 5.459], [9.216, 9.224, 11.883], [9.2, 8.319, 6.076], [1.434, 8.319, 9.167], [8.0, 7.351, 5.47], [5.524, 0.829, 10.074], [5.835, 0.018, 8.717], [7.872, 8.438, 11.457], [1.862, 1.843, 8.976], [3.276, 1.653, 5.83], [4.311, 7.939, 9.156], [8.311, 2.018, 10.031], [3.375, 4.88, 9.298], [10.369, 5.68, 11.726], [1.16, 6.549, 11.345], [8.185, 4.282, 11.402], [1.101, 6.842, 9.747], [7.012, 6.582, 7.747], [8.836, 5.705, 11.17], [3.934, 6.487, 6.368], [2.956, 8.674, 9.561], [9.583, 1.3, 7.695], [5.411, 6.386, 5.674], [4.66, 1.943, 6.648], [0.157, 7.94, 5.426], [6.974, 6.236, 6.146], [0.824, 0.184, 12.247], [3.168, 1.768, 9.927], [8.276, 2.672, 11.514], [1.915, 0.639, 7.884], [9.534, 1.0, 6.092], [1.792, 3.168, 8.013], [2.84, 7.321, 5.509], [8.152, 7.243, 8.707], [7.395, 0.229, 8.31], [2.162, 9.77, 5.623], [4.149, 7.168, 7.81], [7.429, 4.682, 5.827], [3.195, 5.057, 6.593], [1.643, 8.293, 6.006], [3.702, 10.07, 11.509], [4.631, 6.926, 10.43], [9.048, 9.944, 5.825], [7.467, 2.858, 7.74], [7.989, 6.877, 11.942], [4.554, 1.779, 12.325], [4.467, 8.536, 15.067], [4.41, 3.12, 7.738], [1.981, 0.748, 6.239], [4.151, 1.014, 10.977], [0.672, 1.809, 10.076], [5.49, 8.978, 8.977], [1.69, 2.656, 12.475], [7.337, 3.072, 6.132], [9.196, 7.953, 7.679], [1.437, 8.235, 7.603], [0.285, 9.341, 11.547], [7.036, 2.26, 12.412], [-0.514, 9.728, 19.433], [1.231, 1.433, 22.703], [-0.521, 7.831, 23.127], [0.756, 6.974, 18.032], [1.235, 10.679, 21.119], [-0.548, 4.589, 19.511], [4.732, 10.687, 21.115], [8.23, 1.434, 22.701], [4.732, 8.16, 21.316], [8.004, 10.993, 18.873], [4.731, 1.436, 22.7], [3.179, 4.037, 19.468], [5.407, 10.197, 17.104], [4.731, 2.91, 21.31], [4.588, 0.926, 15.784], [6.482, 9.273, 21.599], [6.482, 5.391, 23.072], [4.731, 6.686, 22.704], [-0.517, 4.019, 21.601], [2.983, 5.39, 23.076], [6.298, 4.12, 19.404], [4.726, 10.039, 18.99], [-0.474, 2.916, 16.984], [0.248, 1.884, 18.512], [2.911, 6.538, 19.202], [5.191, 5.152, 17.174], [1.045, 4.288, 17.328], [-0.518, 5.389, 23.072], [8.232, 8.155, 21.306], [8.652, 7.029, 17.794], [6.485, 7.833, 23.126], [6.641, 9.426, 19.473], [6.482, 4.023, 21.598], [1.232, 8.152, 21.313], [6.18, 4.667, 14.594], [2.98, 9.271, 21.603], [4.444, 5.726, 15.397], [6.482, 10.641, 23.074], [-0.52, 10.638, 23.07], [3.339, 1.215, 18.811], [1.232, 2.902, 21.311], [4.894, 2.524, 16.993], [2.847, 9.369, 19.523], [2.979, 7.832, 23.131], [4.798, 6.004, 19.04], [8.233, 2.905, 21.312], [0.051, 8.302, 15.707], [6.647, 6.687, 19.213], [-0.52, 8.551, 17.636], [2.981, 4.022, 21.601], [1.4, 10.941, 19.084], [3.211, 9.154, 15.869], [4.72, 2.712, 18.943], [1.231, 6.682, 22.704], [4.731, 5.438, 21.117], [2.981, 2.582, 23.127], [2.983, 10.64, 23.076], [1.396, 5.272, 19.004], [6.48, 2.584, 23.125], [8.229, 10.682, 21.116], [6.111, 1.323, 19.2], [8.161, 5.38, 18.881], [8.232, 5.432, 21.115], [-0.519, 2.58, 23.13], [3.677, 4.118, 14.317], [5.303, 3.464, 13.256], [8.224, 1.932, 17.487], [8.231, 6.685, 22.698], [5.893, 1.922, 14.67], [-0.518, 9.268, 21.598], [1.234, 5.431, 21.12], [4.646, 8.46, 12.221], [8.448, 4.404, 17.128], [2.779, 1.244, 15.155], [2.688, 7.95, 17.808], [6.188, 0.607, 13.096], [4.901, 4.584, 11.603], [0.655, 6.088, 15.964], [1.241, 10.224, 15.418], [4.679, 8.009, 18.313], [5.561, 7.584, 15.799], [1.718, 3.049, 14.484], [0.229, 1.645, 15.612], [4.043, 7.406, 13.91], [6.705, 3.497, 16.342], [8.294, 9.683, 17.399], [2.745, 6.351, 16.146], [6.727, 8.164, 17.59], [1.199, 9.829, 17.458], [1.097, 8.017, 12.098]]}, "run_times": ["melt and quench of 2 cells with the learned potential PET-MAD, 64 runs (163 atoms): 2,110 to 5,695 s each on 4 vCPUs (AMD EPYC, Intel Xeon).", "r²SCAN relaxation in VASP, 128 runs (163 atoms): 940 to 15,876 s each on 16 vCPUs (AMD EPYC, Intel Xeon).", "HSE06 single point in VASP, 4 runs (163 atoms): 1,570 to 2,206 s each on 16 vCPUs (AMD EPYC)."]}